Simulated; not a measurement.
{"formula": "MnB4", "space_group": "P2_1/c", "property": "relaxed structure and ground state", "method": {"name": "PBEsol", "program": "dft", "in_general": "The crystal is relaxed with density functional theory in a plane-wave PAW code, using PBEsol, a GGA functional, with spin. DFT starts from a learned potential's guess (PET-MAD or PET-OMat) where that lies near the starting structure, and from the starting structure too where the guess goes far. A few collinear magnetic orders are tried wherever a moment survives, and the relaxation keeps the starting symmetry unless such an order lowers it. All this is at 0 K, for perfectly ordered crystals, without zero-point energy, spin–orbit coupling, a Hubbard U or long-range dispersion forces."}, "values": {"volume_Å3_per_atom": 7.07, "density_g_per_cm3": 4.61, "formation_energy_eV_per_atom": -0.33, "band_gap_eV": 0.0, "magnetic_order": "none"}, "structure": {"cell": {"a": 5.384, "b": 5.331, "c": 5.42, "beta": 114.6}, "sites": [["Mn", "4e", 0.2293, 0.0005, 0.2224], ["B", "4e", 0.1352, 0.6865, 0.3613], ["B", "4e", 0.1709, 0.1298, 0.8235], ["B", "4e", 0.3373, 0.6299, 0.1569], ["B", "4e", 0.3715, 0.1812, 0.6234]], "relaxed_in": "PBEsol", "starting_structure": "a calculated one from the Materials Project", "before_relaxation": {"space_group": "P2_1/c", "cell": {"a": 5.422, "b": 5.327, "c": 5.455, "beta": 114.82}, "sites": [["Mn", "4e", 0.2287, 0.0006, 0.2223], ["B", "4e", 0.1352, 0.6871, 0.362], ["B", "4e", 0.1707, 0.1299, 0.8244], ["B", "4e", 0.3367, 0.6293, 0.1582], ["B", "4e", 0.3706, 0.1814, 0.6255]]}}, "notes_on_the_results": {"notes": ["Relaxed MnB₄: space group P2_1/c, 20 atoms in the primitive cell, 7.07 Å³ per atom, 4.61 g/cm³", "Neighbours: Mn has 12 B at 1.99 to 2.29 Å and 1 Mn at 2.64 Å. B1 has 4 B at 1.72 to 1.87 Å and 3 Mn (1 at 1.99, 1 at 2.06 and 1 at 2.07 Å). B2 has 5 B at 1.72 to 2.05 Å and 3 Mn (1 at 2.10, 1 at 2.16 and 1 at 2.18 Å). B3 has 5 B at 1.69 to 2.05 Å and 3 Mn (1 at 2.13, 1 at 2.25 and 1 at 2.29 Å). B4 has 4 B (1 at 1.69, 2 at 1.83 and 1 at 1.84 Å) and 3 Mn (1 at 2.02, 1 at 2.18 and 1 at 2.20 Å).", "DFT ends in this structure both from the starting structure and from a learned potential's guess.", "Formation energy: −0.330 eV per atom, from α-Mn (space group I-43m, taken as ferrimagnetic, unlike the real metal) and α-rhombohedral B (space group R-3m).", "Magnetism: no moments. No lower state came from starting with parallel or opposed spins.", "Band gap (PBEsol): none, as the valence and conduction bands overlap, by at least 0.06 eV. The density of states at the Fermi level, averaged over about 0.1 eV, is 0.03 per eV per atom."]}, "run_times": {"this_calculation": ["PBEsol single point, 5 runs (20 atoms): from 8 s (252 k-points, light settings) to 12 s (72 k-points, spin-polarised) on 4 vCPUs (AMD EPYC), summing to 48 s.", "PBEsol single point, 17 runs: from 4 s (20 atoms, 252 k-points, spin-polarised, light settings) to 20 s (20 atoms, 192 k-points, spin-polarised, light settings) on 16 vCPUs, summing to 3.1 min.", "PBEsol relaxation, 2 runs (20 atoms): 7 s (5×5×5 k-mesh, 6 steps) and 8 s (256 k-points, 9 steps) on 16 vCPUs (AMD EPYC).", "PBEsol single point with band energies, 3 runs (20 atoms, 300 k-points): from 9 s (bands at 30 k-points) to 44 s (bands at 1,531 k-points) on 16 vCPUs, summing to 69 s.", "PBEsol single point with band energies (20 atoms, 300 k-points, bands at 17 k-points): 17 s on 4 vCPUs (AMD EPYC).", "Together these used 77 vCPU-minutes."]}}